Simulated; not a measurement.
{"formula": "Rb2NaVF6", "space_group": "R-3m", "property": "Raman spectrum", "method": {"name": "harmonic modes at Γ, from force constants by displacements in r²SCAN+U", "program": "The DFT code, with our own scripts for the modes and their symmetries", "known_error": "In our tests on 11 magnets with a gap, ten of them with a U, half of 62 measured Raman lines were met within 1.2%, and nine in ten within 3.8%."}, "notes": ["Only a few kinds of bond are examined in naming a mode's motion, so it may also stretch others.", "Scattering by magnons is left out.", "The remaining notes are on the crystal's structure and ground state.", "In our tests on five chlorides and bromides, the gap in r²SCAN with a U was up to 1.5 eV too narrow. We have tested no fluoride, whose gap may be several eV too narrow.", "r²SCAN+U can choose the wrong magnetic order, or give one to a crystal that really has none.", "With a U, an order of the d orbitals can distort a crystal far more than it really does."], "caution": "The crystal's structure or ground state is in some doubt; see the notes after the results.", "values": {"lines_allowed_by_symmetry": 7, "strongest_line_cm-1": null, "strongest_line_percent_of_area": null, "strongest_line_efficiency_1e-9_per_cm_per_sr": null, "total_efficiency_1e-9_per_cm_per_sr": null, "lines": [{"frequency_cm-1": 88, "symmetry": "Eg", "kinetic_energy_and_motion": "F 88%; turns VF₆ groups"}, {"frequency_cm-1": 92, "symmetry": "A1g", "kinetic_energy_and_motion": "Rb 100%"}, {"frequency_cm-1": 92, "symmetry": "Eg", "kinetic_energy_and_motion": "Rb 88%"}, {"frequency_cm-1": 246, "symmetry": "Eg", "kinetic_energy_and_motion": "F 100%; bends VF₆ groups"}, {"frequency_cm-1": 247, "symmetry": "A1g", "kinetic_energy_and_motion": "F 100%; bends VF₆ groups"}, {"frequency_cm-1": 327, "symmetry": "Eg", "kinetic_energy_and_motion": "F 100%; stretches V–F antisymmetrically"}, {"frequency_cm-1": 531, "symmetry": "A1g", "kinetic_energy_and_motion": "F 100%; stretches V–F symmetrically"}], "optical_modes_by_where_symmetry_allows_them": {"Raman": "3A1g + 4Eg", "infrared": "4A2u + 5Eu", "neither Raman nor infrared": "A1u + A2g"}}, "structure": {"cell": {"a": 5.963, "c": 14.672}, "sites": [["Rb", "6c", 0, 0, 0.2492], ["Na", "3a", 0, 0, 0], ["V", "3b", 0, 0, 0.5], ["F", "18h", 0.1539, 0.8461, 0.577]], "relaxed_in": "r²SCAN+U (U = 1 eV on V)", "starting_structure": "a measured one from the Crystallography Open Database"}, "ground_state": {"method": "r²SCAN+U", "program": "dft", "energy_above_hull_meV_per_atom": 0, "magnetic_order": "ferromagnetic", "kind_of_order_is_decided_in_this_method": false}, "notes_on_the_results": {"notes": ["The lines' areas aren't calculated. The DFT code gives a magnet's only in a GGA, and in PBEsol without a U this one has no gap, or almost none.", "A separate calculation of its harmonic spectrum, by frozen waves, found no imaginary mode at its own wavevectors.", "The remaining notes are on the crystal's structure and ground state.", "The crystal's structure is within 0.1 Å of space group Fm-3m.", "The crystal's relaxation began in space group Fm-3m with 10 atoms in the primitive cell, and didn't keep that symmetry.", "The magnetic order is undecided, since the lowest states are too close to rank with confidence.", "The gap depends on the order: in r²SCAN+U and on the same k-points, another state, with opposed spins and no net moment, has a gap that is 0.06 eV wider."]}, "run_times": {"this_property": ["r²SCAN+U finite-difference Γ-point phonons with their ground state (10 atoms, 98 k-points, spin-polarised): 53 s on 16 vCPUs (Intel Xeon).", "PBEsol single point (10 atoms, 4×4×4 k-mesh, spin-polarised): 11 s on 4 vCPUs (Intel Xeon).", "Together these used 15 vCPU-minutes."]}}